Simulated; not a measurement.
{"property": "binding of a point defect to a dislocation", "host": "GaAs", "host_structure": "zinc-blende", "dislocation": "Lomer edge dislocation", "burgers_vector": "1/2⟨110⟩, 4.01 Å long", "line": "⟨110⟩", "glide_plane": "{001}", "core": "As core", "form": "5/7 ring (rings as seen along the line)", "defect": "Se in place of As", "series": ["Substitutes for As, and its vacancy, at the Lomer edge dislocation (As core) in GaAs, by defect", "Se in place of As at the dislocations of GaAs, by dislocation"], "definition": "The defect's energy in the perfect crystal less that at its best place found at the core, each over the same cell without it, so that a positive value means attraction. The defect is defined by the atoms added and removed, and may take any shape. The main value has the Fermi level 47% of the way up each method's own gap, which is about as near to the middle as the clean cores stay neutral in HSE06, and on each side the charge that HSE06 makes stable there, among those found. The cores' own bands keep their filling.", "cell": "A periodic cell of 560 atoms, 16.0 Å long along the line, has two straight dislocations of opposite sign. Each lies 20 Å from the nearest other, and the cell was strained to cancel its mean stress, except along the line. The two cores are chemically unlike, and can carry opposite charges, which shifts each one's electrostatic potential. One dislocation takes the defect.", "method": "Plane-wave PAW DFT in our DFT code, at 0 K, with no vibrations or spin–orbit coupling. Every run has a cutoff of 330 eV (the middle of its fade, and below the program's default for many elements), with our DFT code's larger frozen core for As, and Gaussian smearing of 0.01 eV. r²SCAN relaxed the structures, at its own lattice. The values in HSE06 and a dielectric-dependent r²SCAN hybrid (8.6% exact exchange, which is 1/ε∞ in r²SCAN) are single points on those. Each supercell's energy follows our DFT code's search for lower electronic states, magnetic ones included. The reference is a perfect supercell of 576 atoms with the same length along the line. Forces are under 0.02 eV/Å, at the k-point (¼, ¼, ¼). Charged cells have Kumagai and Oba's correction, with r²SCAN's static permittivity (a mean of 13.7), and the two cells are aligned by the potential at the atoms farthest from the cores. A charge counts only where our own test finds its carriers bound to the defect, and not spread through the cell or along a core. A carrier that only a hybrid's own relaxation would trap is missed.", "search": "At the core the learned potential PET-MAD made 56 relaxations, from unlike sites and from random leaps. At each charge of the main search another learned potential relaxed 36 starts. DFT relaxed 22 structures: the lowest of those and some sites picked for their strain or bonding, and at other charges its own lowest and some with a bond opened. The perfect crystal was searched likewise, with 3 in DFT.", "known_errors": "This kind of calculation missed its small check against measurements. In Si, r²SCAN binds neutral O 44% and neutral B 90% more strongly than measured, and neutral Au 53% more weakly, though measurements average over sites. A weaker check of sites, mostly against images of nitride alloys, passed with 9 of 10: in eight cases in GaN, AlN and diamond (four from one experiment) r²SCAN puts the solute on the observed side of the core, as its size alone would, and in GaN it picks the dislocation that gathers more Al, but not the one that gathers more Mg. Binding energies in other hosts, and the charge levels, are unchecked. In 15 repeats, a cell with 1.8 times the atoms changed r²SCAN's binding by 0.025 eV (3%) on average, and by up to 0.08 eV (20%) for a charged dopant in GaAs. In 5, a longer line changed it by 0.016 eV (1%) on average. In 29 random cases, two searches from different seeds, one twice as wide and neither with exchanges of atoms, gave main values within 0.05 eV in 25. For a vacancy and an interstitial in SiC they differed by 0.6 and 0.7 eV (19 and 66%). In 6 cases the energy at some charge differed by over 0.1 eV, so the other charges and the levels are less sure. On 67 bindings in 14 semiconductors, r²SCAN in VASP differed by 0.024 eV (2%) on average, and at most by 0.18 eV (43%), for Cu in InP. That leaves out five in which VASP ended in another spin state, and those in which it gave no value. In 58 tests of r²SCAN, PBEsol and RPBE on small cells, these settings gave forces within 0.5% of those at 600 eV with the default cores.", "doubts": ["A charged defect's binding here includes the electrostatic potential of a charged line, which depends on the distance to the other core, and in a real crystal on its screening.", "Some of these results are doubtful; see the notes after them."], "charge": {"at_the_core": 1, "in_the_perfect_crystal": 1}, "binding_energy_eV": {"r²SCAN": 0.04, "HSE06": 0.04, "dielectric-dependent r²SCAN hybrid": 0.04}, "by_charge": {"+1": {"r²SCAN in the perfect crystal": "4 Ga at 2.56–2.57 Å, 0.0 μB", "binding_eV": {"r²SCAN": 0.04, "HSE06": 0.04}}, "0": {"r²SCAN at the core": "3 Ga + 1 As at 2.44–2.92 Å, 1.0 μB, but not stable while the clean core is neutral, so the core itself may hold these carriers", "r²SCAN in the perfect crystal": "leaves electrons in a band"}, "−1": {"r²SCAN at the core": "3 Ga at 2.39–2.43 Å, 0.0 μB, but not stable while the clean core is neutral, so the core itself may hold these carriers", "r²SCAN in the perfect crystal": "leaves electrons in a band"}, "−2": {"r²SCAN in the perfect crystal": "not calculated"}, "−3": {"r²SCAN at the core": "4 Ga at 2.44–2.79 Å, 0.0 μB, but not stable while the clean core is neutral, so the core itself may hold these carriers", "r²SCAN in the perfect crystal": "not calculated"}}, "charge_levels": {"about": "Transitions between the charges that count, in eV above the perfect crystal's valence edge, so with no shallow, hydrogen-like ones. HSE06 has only the charges that r²SCAN makes stable in or near its gap, at the core or in the crystal. The core's are given only within the window in which the clean core stays neutral, as judged by the clean array's bands and by opening a bond to trap two carriers.", "r²SCAN": {"crystal's_gap": 0.96, "in_the_perfect_crystal": "none found", "window": [0.24, 0.37], "at_the_core": "none found", "binding_eV_with_the_Fermi_level_at_the_window's_ends": [0.04, 0.04]}, "HSE06": {"crystal's_gap": 1.36, "in_the_perfect_crystal": "none found", "window": [0.28, 0.69], "at_the_core": "none found", "binding_eV_with_the_Fermi_level_at_the_window's_ends": [0.04, 0.04]}}, "by_place": {"about": "r²SCAN's binding at each unlike place that it relaxed, with the charge +1 there and in the perfect crystal. ", "columns": ["x from the core's middle (Å)", "y", "the clean site's volume (% over the crystal's)", "nearest atoms", "binding (eV)"], "rows": [[8.9, 0.9, 2.0, "4 Ga at 2.47–2.90 Å", 0.04], [0.0, 4.4, -10.4, "4 Ga at 2.43–2.50 Å", 0.02], [-10.0, -7.8, -0.1, "4 Ga at 2.52–2.59 Å", 0.01, "between the dislocations"], [-5.0, 1.0, 3.1, "3 Ga at 2.48–2.54 Å", -0.14], [2.5, -1.8, 11.9, "3 Ga at 2.51–2.53 Å", -0.26], [1.2, 1.4, 4.2, "3 Ga + 1 As at 2.55–2.61 Å", -0.64]]}, "structures_in_r²SCAN": {"about": "Of the main states. Atoms are given in Å from the guest, with z along the line, and at the core y normal to {001}. The crystal's nearest neighbours are 2.45 Å apart. A Löwdin charge depends on its basis, and suits only a comparison of the two places.", "clean_core": {"period_ang": 4.01, "in_8.02_ang_of_line": {"rings_of_3_4_5_or_7_atoms": {"5": 4, "7": 4}, "atoms_without_their_four_usual_neighbours": {"As bonded to 1 As and 3 Ga": 4}}, "shortest_and_longest_bonds_ang": {"Ga–As": [2.36, 2.66], "As–As": [2.49, 2.49]}, "least_and_greatest_bond_angle_deg": [93, 127]}, "at_the_core": {"side": "the extra half-plane's (compressed)", "clean_site's_Voronoi_volume_percent_over_the_crystal's": 2.0, "electron's_potential_energy_at_the_clean_site_over_the_far_atoms'_eV": -0.05, "nearest_atoms": "4 Ga at 2.47–2.90 Å", "ang_off_its_site": 0.03, "host_atoms_that_moved_over_0.3_bonds": 0, "Lowdin_charge_e": -0.04, "moment_added_to_the_cell_muB": 0.0, "charge_correction_eV": 0.05, "atoms": ["Se 0.00 0.00 0.00", "Ga 1.95 -1.53 0.00", "Ga 0.43 1.44 -2.08", "Ga 0.43 1.44 2.08", "Ga -2.39 -1.64 0.00", "As -1.49 2.86 1.99", "As -1.49 2.86 -1.99", "As 1.52 -2.90 2.00", "As 1.52 -2.90 -2.01", "As 0.01 -0.04 4.01", "As 0.01 -0.04 -4.01", "As 4.04 -0.07 0.00", "As -4.08 0.06 0.00", "As 2.52 2.83 2.00", "As 2.52 2.83 -2.01", "Ga -3.55 1.42 2.02", "Ga -3.55 1.42 -2.02", "As -2.50 -2.94 -2.05", "As -2.50 -2.94 2.05"]}, "in_the_perfect_crystal": {"nearest_atoms": "4 Ga at 2.56–2.57 Å", "ang_off_its_site": 0.0, "host_atoms_that_moved_over_0.3_bonds": 0, "Lowdin_charge_e": 0.0, "moment_added_to_the_cell_muB": 0.0, "charge_correction_eV": 0.06, "atoms": ["Se 0.00 0.00 0.00", "Ga 2.42 0.86 0.00", "Ga -1.21 0.85 2.09", "Ga -1.21 0.86 -2.09", "Ga 0.00 -2.57 0.00", "As -1.15 3.29 2.00", "As -3.49 -0.01 -2.00", "As -3.49 -0.01 2.00", "As -1.15 3.29 -2.00", "As 3.47 -0.01 -2.02", "As -2.33 -3.27 0.00", "As 0.01 -0.01 -4.02", "As 0.01 -0.01 4.02", "As 3.47 -0.01 2.02", "As 2.31 3.29 0.00", "As 1.17 -3.27 2.02", "As 1.17 -3.27 -2.02"]}}, "notes_on_the_results": {"doubts": ["In r²SCAN the clean cell would itself take up charge at that Fermi level, so the neutral line isn't the true reference there.", "So whatever happens over about 5 Å from a core may owe more to the cell than to a lone dislocation."]}, "run_times": ["r²SCAN relaxation of the host alone in the dipole's cell, with a search for lower electronic states, in our DFT code (560 atoms): 49 s on one H200.", "a search of a defect's sites and shapes, with the learned potential PET-MAD, 2 runs (560 to 576 atoms): 183 to 237 s each on 16 vCPUs (AMD EPYC).", "r²SCAN relaxation of the defect in the dipole's cell, with a search for lower electronic states, in our DFT code, 22 runs (560 atoms): 49 to 175 s each on one H100.", "relaxations with a learned potential, and not DFT, 8 runs (560 to 576 atoms): 4 to 8 s each on one shared H100.", "r²SCAN relaxation of the host after the guest has left, in the dipole's cell, with a search for lower electronic states, in our DFT code, 2 runs (560 atoms): 54 to 56 s each on one H100.", "HSE06 single point of the defect in the dipole's cell, with a search for lower electronic states, in our DFT code, 3 runs (560 atoms): 110 to 113 s each on one H100.", "HSE06 single point of the host alone in the dipole's cell, with a search for lower electronic states, in our DFT code (560 atoms): 83 s on one H200.", "r²SCAN relaxation of carriers that the clean core traps, in the dipole's cell, with a search for lower electronic states, in our DFT code (560 atoms): 52 s on one H100.", "r²SCAN relaxation of carriers that the clean core traps, in the dipole's cell, with a search for lower electronic states, in our DFT code (560 atoms): 59 s on one H200.", "dielectric-dependent r²SCAN hybrid single point of the defect in the dipole's cell, with a search for lower electronic states, in our DFT code (560 atoms): 135 s on one H100.", "dielectric-dependent r²SCAN hybrid single point of the host alone in the dipole's cell, with a search for lower electronic states, in our DFT code (560 atoms): 116 s on one H200.", "r²SCAN relaxation of the host alone in the perfect supercell, with a search for lower electronic states, in our DFT code (576 atoms): 41 s on one H100.", "r²SCAN relaxation of the defect in the perfect supercell, with a search for lower electronic states, in our DFT code, 3 runs (576 atoms): 50 to 105 s each on one H100.", "HSE06 single point of the defect in the perfect supercell, with a search for lower electronic states, in our DFT code (576 atoms): 120 s on one H100.", "HSE06 single point of the host alone in the perfect supercell, with a search for lower electronic states, in our DFT code (576 atoms): 87 s on one H200.", "dielectric-dependent r²SCAN hybrid single point of the defect in the perfect supercell, with a search for lower electronic states, in our DFT code (576 atoms): 144 s on one H100.", "dielectric-dependent r²SCAN hybrid single point of the host alone in the perfect supercell, with a search for lower electronic states, in our DFT code (576 atoms): 114 s on one H200."]}